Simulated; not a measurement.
{"formula": "CaSc3Al8", "space_group": "R3m", "property": "electric field gradients and quadrupole couplings", "method": {"name": "r²SCAN", "program": "dft", "known_error": "In our tests on 74 crystals, 83 quadrupole couplings of various elements lay typically 10% from the measured ones, and within 25% four times in five, though small ones can be far off."}, "notes": ["The gradients are for atoms at rest. Vzz is the tensor's principal value of largest size. A coupling is the size of eQVzz/h, for the isotope's tabulated quadrupole moment Q (Stone, IAEA, INDC(NDS)-0833, 2021). A site's number counts its element's sites in the structure's order."], "caution": "Some of these results are doubtful; see the notes after them.", "values": {"sites": {"Ca": {"Vzz_1e21_V_per_m2": -0.12, "asymmetry": 0.0, "isotope": "43Ca", "quadrupole_coupling_size_MHz": 0.123, "highest_NQR_line_MHz": 0.026}, "Sc1": {"Vzz_1e21_V_per_m2": 0.78, "asymmetry": 0.0, "isotope": "45Sc", "quadrupole_coupling_size_MHz": 4.16, "highest_NQR_line_MHz": 0.892}, "Sc2": {"Vzz_1e21_V_per_m2": 0.08, "asymmetry": 0.0, "isotope": "45Sc", "quadrupole_coupling_size_MHz": 0.431, "highest_NQR_line_MHz": 0.092}, "Sc3": {"Vzz_1e21_V_per_m2": -0.79, "asymmetry": 0.0, "isotope": "45Sc", "quadrupole_coupling_size_MHz": 4.22, "highest_NQR_line_MHz": 0.904}, "Al1": {"Vzz_1e21_V_per_m2": 0.81, "asymmetry": 0.0, "Vzz_axis": "along c", "isotope": "27Al", "quadrupole_coupling_size_MHz": 2.89, "highest_NQR_line_MHz": 0.867}, "Al2": {"Vzz_1e21_V_per_m2": 0.42, "asymmetry": 0.0, "Vzz_axis": "along c", "isotope": "27Al", "quadrupole_coupling_size_MHz": 1.49, "highest_NQR_line_MHz": 0.448}, "Al3": {"Vzz_1e21_V_per_m2": 0.6, "asymmetry": 0.4, "Vzz_axis": "at 38° to its shortest bond (to Al)", "isotope": "27Al", "quadrupole_coupling_size_MHz": 2.11, "highest_NQR_line_MHz": 0.615}, "Al4": {"Vzz_1e21_V_per_m2": 0.64, "asymmetry": 0.35, "Vzz_axis": "at 30° to its shortest bond (to Al)", "isotope": "27Al", "quadrupole_coupling_size_MHz": 2.28, "highest_NQR_line_MHz": 0.668}}}, "structure": {"cell": {"a": 5.415, "c": 26.525}, "sites": [["Ca", "3a", 0, 0, 0], ["Sc", "3a", 0, 0, 0.1264], ["Sc", "3a", 0, 0, 0.5001], ["Sc", "3a", 0, 0, 0.6237], ["Al", "3a", 0, 0, 0.3124], ["Al", "3a", 0, 0, 0.8126], ["Al", "9b", 0.1658, 0.8342, 0.398], ["Al", "9b", 0.168, 0.832, 0.894]], "relaxed_in": "r²SCAN", "starting_structure": "a calculated one from the Alexandria database"}, "ground_state": {"method": "r²SCAN", "program": "dft", "energy_above_hull_meV_per_atom": 28, "magnetic_order": "none"}, "notes_on_the_results": {"notes": ["By Löwdin's projections, Al1's p orbital along the axis of Vzz holds 0.68 electrons, and the two across it 0.87 each on average; Al3's p orbital along the axis of Vzz holds 0.68 electrons, and the two across it 0.87 each on average; Al4's p orbital along the axis of Vzz holds 0.68 electrons, and the two across it 0.87 each on average. These counts move charge from anions to cations, so they compare only between sites with like neighbours, and to about 0.03 electron. In our tests an imbalance of under 0.2 electron followed the gradient poorly.", "At Ca, Sc1, Sc2 and Sc3, a coarser mesh of k-points may change the gradient by up to a quarter, or by 0.04 × 10²¹ V/m² where it is small."]}, "run_times": {"this_property": ["r²SCAN single point with electric field gradients (12 atoms, 864 k-points): 12 s on 16 vCPUs (AMD EPYC).", "r²SCAN single point with electric field gradients (12 atoms, 500 k-points): 21 s on 4 vCPUs (AMD EPYC).", "r²SCAN single point (12 atoms, 500 k-points): 27 s on 4 vCPUs (AMD EPYC).", "Together these used 6.4 vCPU-minutes."]}}